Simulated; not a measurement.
{"formula": "Pd2AuIn", "space_group": "Pmma", "property": "band gap", "method": {"name": "HSE06, without phonons or spin–orbit coupling", "program": "dft", "known_error": "In our tests HSE06 closed several narrow gaps, of up to 0.3 eV, and an optical one of 0.75 eV. A zero can also be false where the real crystal has a lower symmetry."}, "structure": {"cell": {"a": 4.227, "b": 3.807, "c": 8.316}, "sites": [["Pd", "2e", 0.25, 0, 0.1167], ["Pd", "2e", 0.25, 0, 0.6262], ["Au", "2f", 0.25, 0.5, 0.3777], ["In", "2f", 0.25, 0.5, 0.8602]], "relaxed_in": "r²SCAN", "starting_structure": "a calculated one from the Alexandria database"}, "values": {"band_gap_eV": 0.0, "band_gap_with_spin_orbit_eV": null}, "ground_state": {"method": "r²SCAN", "program": "dft", "energy_above_hull_meV_per_atom": 49, "band_gap_eV": 0.0, "band_gap_with_spin_orbit_eV": 0.0, "magnetic_order": "none"}, "notes_on_the_results": {"notes": ["HSE06 with spin–orbit coupling wasn't run, since so plain a metal would have no gap with it either.", "The remaining notes are on the crystal's structure and ground state.", "The crystal lies 49 meV per atom above another structure of this formula, one from OQMD in space group P4/mmm."]}, "run_times": {"this_property": ["HSE06 single point with band energies (8 atoms, 120 k-points, bands at 9 k-points): 29 s on 16 vCPUs (Intel Xeon)."]}}